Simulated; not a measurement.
{"formula": "ZnV1.5Cr0.5O4", "space_group": "I4_1/a", "property": "random alloy", "of": {"alloy": "Zn(V1-xCrx)2O4", "x": 0.25}, "method": {"name": "r²SCAN+U (U = 1 eV on V and 1 eV on Cr) on a special quasirandom cell of 56 atoms, at 0 K and without the entropy of mixing; the gap is HSE06's without spin–orbit coupling, from that cell's highest filled level to its lowest empty one", "program": "The DFT code, and icet 4.0 for the arrangement", "known_error": "In our tests on 44 magnetic insulators of 3d metals, HSE06 missed the measured gap, mostly an edge of absorption, by 0.7 eV on average, and was usually too wide."}, "notes": ["The gap is that of one small arrangement, whose outermost levels may lie on a few atoms, so it can differ in a larger cell.", "r²SCAN+U can choose the wrong magnetic order for an end member, or give one to a crystal that really has none.", "The cell holds only 4 Cr atoms, so it is a rough stand-in for a random alloy.", "The distances are means over each shared site's 6 nearest atoms.", "The formation energy is relative to hcp Zn, V's fitted energy, Cr's fitted energy and O₂'s fitted energy."], "caution": "Some of these results are doubtful; see the notes after them.", "values": {"band_gap_eV": 2.79, "mixing_energy_meV_per_atom": 3.8, "interaction_parameter_eV_per_shared_site": 0.071, "formation_energy_eV_per_atom": -2.316, "net_spin_moment_μB_per_atom": 0.0, "mean_sizes_of_spin_moments_in_atomic_spheres_μB": {"V": 1.5, "Cr": 2.42}, "density_g_per_cm3": 5.21, "volume_Å3_per_atom": 10.55, "volume_above_vegards_law_percent": 0.0, "mean_nearest_neighbour_distances_Å": {"V–O": 2.02, "Cr–O": 2.0}}, "structure": {"origin_choice": 2, "cell": {"a": 5.951, "c": 8.345}, "sites": [["Zn", "4a", 0, 0.25, 0.125], [{"V": 0.75, "Cr": 0.25}, "8d", 0, 0, 0.5], ["O", "16f", 0.0057, 0.0199, 0.7392]], "relaxed_in": "r²SCAN+U", "starting_structure": "one between the relaxed ZnV2O4 and ZnCr2O4, both begun in the structure of ZnV2O4, which is a measured one from the Crystallography Open Database"}, "ground_state": {"method": "r²SCAN+U", "program": "dft", "energy_above_hull_meV_per_atom": 4}, "notes_on_the_results": {"notes": ["The cell's spins were started in the antiferromagnetic order that was found for ZnV2O4, with its ions' orbitals filled as in the end members. No other start was tried, so a lower state may exist, and a real alloy's spins may be disordered. The mixing energy is taken from each end member's own lowest state, which for ZnCr2O4 is antiferromagnetic.", "The search for the arrangement kept half of the Cr atoms on the sites of each direction of spin, as a random alloy has them on average.", "The structure is the supercell's average, in ZnV2O4's symmetry, and the atoms lie up to 0.05 Å from its sites. A learned potential took the relaxation's first steps, and DFT finished it.", "Another structure of this formula, one built by analogy with a form of Zn₂Fe₃CrO₈, in space group R-3, lies 2 meV per atom below the crystal, which counts as a tie, and has nearly the same volume."]}, "run_times": {"this_property": ["r²SCAN+U single point (14 atoms, 4×4×4 k-mesh, spin-polarised): 6 s on 4 vCPUs (AMD EPYC 9R45).", "r²SCAN+U search for the lowest filling of the orbitals, 3 runs (spin-polarised, light settings): from 15 s (28 atoms, 8 k-points) to 2.3 min (14 atoms, 16 k-points) on 4 vCPUs (Intel Xeon), summing to 4.6 min.", "r²SCAN+U single point, 26 runs: from 5 s (14 atoms, 4×4×4 k-mesh, light settings) to 64 s (14 atoms, 4×4×4 k-mesh, spin-polarised) on 4 vCPUs, summing to 10 min.", "r²SCAN+U single point, 20 runs (spin-polarised): from 9 s (28 atoms, 36 k-points, light settings) to 7.2 min (56 atoms, 96 k-points) on 16 vCPUs, summing to 12 min.", "r²SCAN+U relaxation, 3 runs (14 atoms, 5×5×5 k-mesh, spin-polarised): from 17 s (3 steps) to 49 s (10 steps) on 4 vCPUs (Intel Xeon), summing to 1.8 min.", "r²SCAN+U relaxation, 2 runs (spin-polarised, 2 steps): 4 s (14 atoms, 288 k-points) and 4 s (28 atoms, 150 k-points) on one H100 GPU.", "r²SCAN+U relaxation, 9 runs (spin-polarised): from 19 s (28 atoms, 36 k-points, 6 steps) to 8.6 min (56 atoms, 3×3×3 k-mesh, 6 steps) on 16 vCPUs, summing to 14 min.", "r²SCAN+U single point with band energies, 3 runs (28 atoms, 150 k-points, spin-polarised): from 41 s (bands at 10 k-points) to 87 s (bands at 54 k-points) on 4 vCPUs (AMD EPYC 9R45), summing to 2.9 min.", "r²SCAN+U single point with band energies, 5 runs (spin-polarised): from 22 s (28 atoms, 150 k-points, bands at 19 k-points) to 25 min (56 atoms, 96 k-points, bands at 7 k-points) on 16 vCPUs, summing to 50 min.", "The learned potential PET-OMat, first guess at the structure, which DFT may not use (28 atoms): 10 s on 4 vCPUs (AMD EPYC).", "The learned potential PET-OMat, relaxations of the shaken end members, with the choice of their supercell (56 atoms): 37 s on 4 vCPUs (AMD EPYC).", "icet and the learned potential PET-OMat, search for a special quasirandom structure, and its relaxation to start DFT from, 2 runs (56 atoms): 30 to 52 s each on 4 vCPUs.", "HSE06 single point with band energies (56 atoms, 18 k-points, bands at 1 k-point, spin-polarised): 14 min on 32 vCPUs (Intel Xeon).", "Together these used 29 vCPU-hours and 8 s of an H100.", "Its runs, timed or not, include those on its pure end members."]}}